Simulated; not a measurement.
{"material": "amorphous Al₀.₅La₀.₅O₁.₂₉N₀.₁₄ on 4H-SiC", "family": "amorphous insulators on GaN and silicon carbide", "design": {"channel": "4H-SiC", "host": "Al", "guest": "La", "share": 0.5, "nitrogen": 0.1}, "what": "one periodic stack of amorphous Al₀.₅La₀.₅O₁.₂₉N₀.₁₄ and 4H-SiC(0001), with two interfaces", "formula": "Al20La20C120H24N6O63Si120", "method": "Quenched from the melt with the learned potential PET-MAD, and partly relaxed in r²SCAN with the channel's inner planes held. The barriers use this stack's line-up, HSE06 edges for the channel, and dielectric-dependent PBE0 edges for the vibrating glass. The channel is two mirrored halves, whose backs are capped with hydrogen and face each other across a gap.", "check_against_measurements": {"summary": "Barriers for holes were compared with 18 photoemission values from three groups, mostly of simple oxides on GaN. A change of insulator within one group's values was 0.63 eV off, against 1.03 eV for predicting no change, but among the metal oxides alone it was hardly better than predicting no change. Barriers for electrons failed the same check (1.6 eV off, no better than no change), and oxynitrides, the interface's own dipole and the other properties are unchecked.", "properties": {"barrier for holes": {"bar": "missed, with an error in a change of 0.63 eV, where 0.5 was allowed and predicting no change gives 1.03", "least_change_taken_as_resolved": "0.65 eV"}}, "failed": {"barrier for electrons": "an error in a change of 1.63 eV, against a bar of 0.50 and 1.60 for predicting no change"}}, "known_limit": "Against 12 measured cases on GaN and SiC, ten of this method's conduction edges were within about 0.8 eV, as often high as low. MgO's was about 3 eV too low, and that of an oxide of Al and Ti 1.5 eV too high. So a change in the barrier for electrons between insulators was no better than predicting none.", "caveats": ["By our own rule, a cell is partly crystallised if its cations' strongest Bragg peak is over half a perfect crystal's. Glassy ones have 0.15 to 0.4 of it, and some lie between.", "The hybrid's gaps of these glasses can miss those of real films by about 2 eV either way. Silica's is 9.9 eV against a measured 8.9 (Afanas'ev and Stesmans, 2000), and MgO's barriers on GaN are 2.3 eV for holes and 0.1 for electrons, against a measured 1.2 and 2.8 (Supardan and colleagues, 2019)."], "against_photoemission": "This very pair wasn't compared. In the check's Al₂O₃ on 4H-SiC, the insulator's conduction edge over the channel's valence edge is 0.82 eV below one group's measured value, and the barrier for holes is 0.71 eV above one group's measured value. In the check's Al₂Hf₂O₇ on 4H-SiC, the insulator's conduction edge over the channel's valence edge is 0.24 eV below one group's measured value, and the barrier for holes is 1.01 eV above one group's measured value. Nitrogen moves the valence edge, and this design may miss by another amount.", "quench_ps": 13.8, "partly_crystallised": false, "strongest_bragg_peak_of_the_cations": 0.259, "barriers_ev": {"electrons": 0.686, "holes": 1.334}, "r2scan_gap_at_one_k_point_ev": 2.726, "largest_force_left_ev_angstrom": 0.049, "structure_from_learned_potential": {"lattice_angstrom": [[9.228, 5.328, 0.0], [-9.228, 5.328, 0.0], [0.0, 0.0, 45.802]], "sites_fractional": [["Si", 0.0004, 0.505, 0.597], ["Si", 0.164, 0.833, 0.5965], ["Si", 0.9961, 0.9985, 0.596], ["Si", 0.1657, 0.3353, 0.5971], ["Si", 0.3289, 0.6655, 0.5992], ["Si", 0.3348, 0.1698, 0.5963], ["Si", 0.5017, 0.5108, 0.6027], ["Si", 0.6686, 0.839, 0.5984], ["Si", 0.5026, 0.0024, 0.5987], ["Si", 0.6628, 0.3336, 0.5988], ["Si", 0.8311, 0.668, 0.5963], ["Si", 0.834, 0.1726, 0.5989], ["C", 0.1668, 0.6692, 0.5837], ["C", 0.3336, 0.0008, 0.5849], ["C", 0.1658, 0.1679, 0.5836], ["C", 0.3339, 0.5015, 0.5855], ["C", 0.498, 0.8333, 0.5855], ["C", 0.5003, 0.3409, 0.586], ["C", 0.6659, 0.6697, 0.5847], ["C", 0.8331, 0.0059, 0.5843], ["C", 0.6672, 0.1698, 0.5843], ["C", 0.8305, 0.5003, 0.5846], ["C", 0.998, 0.833, 0.5833], ["C", 0.0002, 0.3372, 0.5848], ["Si", 0.1671, 0.667, 0.5429], ["Si", 0.3337, 0.9999, 0.5432], ["Si", 0.1666, 0.1672, 0.5427], ["Si", 0.3342, 0.5003, 0.5439], ["Si", 0.4996, 0.8331, 0.5439], ["Si", 0.5003, 0.3357, 0.544], ["Si", 0.6658, 0.6665, 0.5435], ["Si", 0.8328, 0.0012, 0.5432], ["Si", 0.6669, 0.1671, 0.5434], ["Si", 0.8323, 0.4995, 0.5432], ["Si", 0.9994, 0.833, 0.5425], ["Si", 0.9998, 0.3338, 0.5432], ["C", 0.1667, 0.5, 0.5297], ["C", 0.3333, 0.8333, 0.5297], ["C", 0.1667, 1.0, 0.5297], ["C", 0.3333, 0.3333, 0.5297], ["C", 0.5, 0.6667, 0.5297], ["C", 0.5, 0.1667, 0.5297], ["C", 0.6667, 0.5, 0.5297], ["C", 0.8333, 0.8333, 0.5297], ["C", 0.6667, 1.0, 0.5297], ["C", 0.8333, 0.3333, 0.5297], ["C", 0.0, 0.6667, 0.5297], ["C", 0.0, 0.1667, 0.5297], ["Si", 0.1667, 0.5, 0.4884], ["Si", 0.3333, 0.8333, 0.4884], ["Si", 0.1667, 1.0, 0.4884], ["Si", 0.3333, 0.3333, 0.4884], ["Si", 0.5, 0.6667, 0.4884], ["Si", 0.5, 0.1667, 0.4884], ["Si", 0.6667, 0.5, 0.4884], ["Si", 0.8333, 0.8333, 0.4884], ["Si", 0.6667, 1.0, 0.4884], ["Si", 0.8333, 0.3333, 0.4884], ["Si", 0.0, 0.6667, 0.4884], ["Si", 0.0, 0.1667, 0.4884], ["C", 0.1667, 0.6667, 0.4746], ["C", 0.3333, 0.0, 0.4746], ["C", 0.1667, 0.1667, 0.4746], ["C", 0.3333, 0.5, 0.4746], ["C", 0.5, 0.8333, 0.4746], ["C", 0.5, 0.3333, 0.4746], ["C", 0.6667, 0.6667, 0.4746], ["C", 0.8333, 0.0, 0.4746], ["C", 0.6667, 0.1667, 0.4746], ["C", 0.8333, 0.5, 0.4746], ["C", 0.0, 0.8333, 0.4746], ["C", 0.0, 0.3333, 0.4746], ["Si", 0.1667, 0.6667, 0.4334], ["Si", 0.3333, 0.0, 0.4334], ["Si", 0.1667, 0.1667, 0.4334], ["Si", 0.3333, 0.5, 0.4334], ["Si", 0.5, 0.8333, 0.4334], ["Si", 0.5, 0.3333, 0.4334], ["Si", 0.6667, 0.6667, 0.4334], ["Si", 0.8333, 0.0, 0.4334], ["Si", 0.6667, 0.1667, 0.4334], ["Si", 0.8333, 0.5, 0.4334], ["Si", 0.0, 0.8333, 0.4334], ["Si", 0.0, 0.3333, 0.4334], ["C", 1.0, 0.5, 0.4198], ["C", 0.1667, 0.8333, 0.4198], ["C", 0.0, 0.0, 0.4198], ["C", 0.1667, 0.3333, 0.4198], ["C", 0.3333, 0.6667, 0.4198], ["C", 0.3333, 0.1667, 0.4198], ["C", 0.5, 0.5, 0.4198], ["C", 0.6667, 0.8333, 0.4198], ["C", 0.5, 1.0, 0.4198], ["C", 0.6667, 0.3333, 0.4198], ["C", 0.8333, 0.6667, 0.4198], ["C", 0.8333, 0.1667, 0.4198], ["Si", 1.0, 0.5, 0.3784], ["Si", 0.1667, 0.8333, 0.3784], ["Si", 0.0, 0.0, 0.3784], ["Si", 0.1667, 0.3333, 0.3784], ["Si", 0.3333, 0.6667, 0.3784], ["Si", 0.3333, 0.1667, 0.3784], ["Si", 0.5, 0.5, 0.3784], ["Si", 0.6667, 0.8333, 0.3784], ["Si", 0.5, 1.0, 0.3784], ["Si", 0.6667, 0.3333, 0.3784], ["Si", 0.8333, 0.6667, 0.3784], ["Si", 0.8333, 0.1667, 0.3784], ["C", 0.1667, 0.6667, 0.3647], ["C", 0.3333, 0.0, 0.3647], ["C", 0.1667, 0.1667, 0.3647], ["C", 0.3333, 0.5, 0.3647], ["C", 0.5, 0.8333, 0.3647], ["C", 0.5, 0.3333, 0.3647], ["C", 0.6667, 0.6667, 0.3647], ["C", 0.8333, 0.0, 0.3647], ["C", 0.6667, 0.1667, 0.3647], ["C", 0.8333, 0.5, 0.3647], ["C", 0.0, 0.8333, 0.3647], ["C", 0.0, 0.3333, 0.3647], ["H", 0.1667, 0.6667, 0.3413], ["H", 0.3333, 0.0, 0.3413], ["H", 0.1667, 0.1667, 0.3413], ["H", 0.3333, 0.5, 0.3413], ["H", 0.5, 0.8333, 0.3413], ["H", 0.5, 0.3333, 0.3413], ["H", 0.6667, 0.6667, 0.3413], ["H", 0.8333, 0.0, 0.3413], ["H", 0.6667, 0.1667, 0.3413], ["H", 0.8333, 0.5, 0.3413], ["H", 0.0, 0.8333, 0.3413], ["H", 0.0, 0.3333, 0.3413], ["Si", 0.0006, 0.5014, 0.9997], ["Si", 0.17, 0.8378, 0.0011], ["Si", 0.0001, 0.0007, 0.9999], ["Si", 0.1657, 0.3323, 0.0001], ["Si", 0.3316, 0.6653, 0.0013], ["Si", 0.337, 0.1712, 0.9967], ["Si", 0.5015, 0.5011, 0.9998], ["Si", 0.6644, 0.8336, 0.0017], ["Si", 0.4997, 0.9994, 0.9986], ["Si", 0.6694, 0.3342, 0.0005], ["Si", 0.8357, 0.6675, 0.0013], ["Si", 0.8356, 0.1681, 0.9977], ["C", 0.166, 0.6675, 0.0138], ["C", 0.3362, 0.0044, 0.0126], ["C", 0.1681, 0.1659, 0.013], ["C", 0.3344, 0.4996, 0.0136], ["C", 0.4982, 0.8338, 0.0146], ["C", 0.5019, 0.3351, 0.0133], ["C", 0.6681, 0.6675, 0.0136], ["C", 0.8337, 0.0018, 0.0131], ["C", 0.6682, 0.1658, 0.0122], ["C", 0.8349, 0.5007, 0.0141], ["C", 0.0013, 0.8353, 0.0141], ["C", 0.9986, 0.3341, 0.013], ["Si", 0.1663, 0.6666, 0.0552], ["Si", 0.3341, 0.0013, 0.0544], ["Si", 0.1674, 0.1664, 0.0545], ["Si", 0.3337, 0.4996, 0.055], ["Si", 0.4995, 0.8337, 0.0554], ["Si", 0.4997, 0.3332, 0.0547], ["Si", 0.6667, 0.6664, 0.0552], ["Si", 0.8337, 0.0011, 0.0548], ["Si", 0.667, 0.1662, 0.0544], ["Si", 0.8336, 0.4999, 0.0553], ["Si", 0.0003, 0.8341, 0.0553], ["Si", 0.9992, 0.3333, 0.0546], ["C", 0.1667, 0.5, 0.0686], ["C", 0.3333, 0.8333, 0.0686], ["C", 0.1667, 1.0, 0.0686], ["C", 0.3333, 0.3333, 0.0686], ["C", 0.5, 0.6667, 0.0686], ["C", 0.5, 0.1667, 0.0686], ["C", 0.6667, 0.5, 0.0686], ["C", 0.8333, 0.8333, 0.0686], ["C", 0.6667, 1.0, 0.0686], ["C", 0.8333, 0.3333, 0.0686], ["C", 0.0, 0.6667, 0.0686], ["C", 0.0, 0.1667, 0.0686], ["Si", 0.1667, 0.5, 0.1099], ["Si", 0.3333, 0.8333, 0.1099], ["Si", 0.1667, 1.0, 0.1099], ["Si", 0.3333, 0.3333, 0.1099], ["Si", 0.5, 0.6667, 0.1099], ["Si", 0.5, 0.1667, 0.1099], ["Si", 0.6667, 0.5, 0.1099], ["Si", 0.8333, 0.8333, 0.1099], ["Si", 0.6667, 1.0, 0.1099], ["Si", 0.8333, 0.3333, 0.1099], ["Si", 0.0, 0.6667, 0.1099], ["Si", 0.0, 0.1667, 0.1099], ["C", 0.1667, 0.6667, 0.1237], ["C", 0.3333, 0.0, 0.1237], ["C", 0.1667, 0.1667, 0.1237], ["C", 0.3333, 0.5, 0.1237], ["C", 0.5, 0.8333, 0.1237], ["C", 0.5, 0.3333, 0.1237], ["C", 0.6667, 0.6667, 0.1237], ["C", 0.8333, 0.0, 0.1237], ["C", 0.6667, 0.1667, 0.1237], ["C", 0.8333, 0.5, 0.1237], ["C", 0.0, 0.8333, 0.1237], ["C", 0.0, 0.3333, 0.1237], ["Si", 0.1667, 0.6667, 0.1649], ["Si", 0.3333, 0.0, 0.1649], ["Si", 0.1667, 0.1667, 0.1649], ["Si", 0.3333, 0.5, 0.1649], ["Si", 0.5, 0.8333, 0.1649], ["Si", 0.5, 0.3333, 0.1649], ["Si", 0.6667, 0.6667, 0.1649], ["Si", 0.8333, 0.0, 0.1649], ["Si", 0.6667, 0.1667, 0.1649], ["Si", 0.8333, 0.5, 0.1649], ["Si", 0.0, 0.8333, 0.1649], ["Si", 0.0, 0.3333, 0.1649], ["C", 1.0, 0.5, 0.1785], ["C", 0.1667, 0.8333, 0.1785], ["C", 0.0, 0.0, 0.1785], ["C", 0.1667, 0.3333, 0.1785], ["C", 0.3333, 0.6667, 0.1785], ["C", 0.3333, 0.1667, 0.1785], ["C", 0.5, 0.5, 0.1785], ["C", 0.6667, 0.8333, 0.1785], ["C", 0.5, 1.0, 0.1785], ["C", 0.6667, 0.3333, 0.1785], ["C", 0.8333, 0.6667, 0.1785], ["C", 0.8333, 0.1667, 0.1785], ["Si", 1.0, 0.5, 0.2199], ["Si", 0.1667, 0.8333, 0.2199], ["Si", 0.0, 0.0, 0.2199], ["Si", 0.1667, 0.3333, 0.2199], ["Si", 0.3333, 0.6667, 0.2199], ["Si", 0.3333, 0.1667, 0.2199], ["Si", 0.5, 0.5, 0.2199], ["Si", 0.6667, 0.8333, 0.2199], ["Si", 0.5, 1.0, 0.2199], ["Si", 0.6667, 0.3333, 0.2199], ["Si", 0.8333, 0.6667, 0.2199], ["Si", 0.8333, 0.1667, 0.2199], ["C", 0.1667, 0.6667, 0.2337], ["C", 0.3333, 0.0, 0.2337], ["C", 0.1667, 0.1667, 0.2337], ["C", 0.3333, 0.5, 0.2337], ["C", 0.5, 0.8333, 0.2337], ["C", 0.5, 0.3333, 0.2337], ["C", 0.6667, 0.6667, 0.2337], ["C", 0.8333, 0.0, 0.2337], ["C", 0.6667, 0.1667, 0.2337], ["C", 0.8333, 0.5, 0.2337], ["C", 0.0, 0.8333, 0.2337], ["C", 0.0, 0.3333, 0.2337], ["H", 0.1667, 0.6667, 0.257], ["H", 0.3333, 0.0, 0.257], ["H", 0.1667, 0.1667, 0.257], ["H", 0.3333, 0.5, 0.257], ["H", 0.5, 0.8333, 0.257], ["H", 0.5, 0.3333, 0.257], ["H", 0.6667, 0.6667, 0.257], ["H", 0.8333, 0.0, 0.257], ["H", 0.6667, 0.1667, 0.257], ["H", 0.8333, 0.5, 0.257], ["H", 0.0, 0.8333, 0.257], ["H", 0.0, 0.3333, 0.257], ["O", 0.5527, 0.4848, 0.7113], ["La", 0.8269, 0.0531, 0.8021], ["La", 0.6374, 0.9206, 0.8774], ["La", 0.2629, 0.4655, 0.9269], ["Al", 0.1534, 0.1577, 0.6438], ["Al", 0.4086, 0.7925, 0.8211], ["O", 0.99, 0.9964, 0.9635], ["Al", 0.7113, 0.6577, 0.7193], ["O", 0.1585, 0.8334, 0.965], ["O", 0.8708, 0.0153, 0.8512], ["O", 0.3215, 0.6057, 0.8119], ["Al", 0.3652, 0.4353, 0.718], ["La", 0.1112, 0.2129, 0.8654], ["O", 0.6063, 0.4112, 0.9146], ["O", 0.0782, 0.176, 0.9159], ["O", 0.5199, 0.0192, 0.6339], ["O", 0.533, 0.3918, 0.7785], ["N", 0.057, 0.2251, 0.7742], ["O", 0.0825, 0.771, 0.8328], ["O", 0.1567, 0.3304, 0.9654], ["La", 0.0817, 0.4523, 0.795], ["O", 0.5114, 0.4997, 0.9632], ["O", 0.7151, 0.1787, 0.881], ["O", 0.6866, 0.8437, 0.6334], ["O", 0.9424, 0.1171, 0.7102], ["N", 0.8691, 0.6492, 0.7332], ["O", 0.745, 0.7632, 0.6874], ["O", 0.3356, 0.6693, 0.9653], ["O", 0.8011, 0.9508, 0.9159], ["O", 0.3188, 0.1644, 0.6324], ["Al", 0.6683, 0.1699, 0.6499], ["N", 0.0068, 0.4083, 0.7283], ["O", 0.0426, 0.7979, 0.6823], ["Al", 0.0103, 0.6792, 0.9502], ["O", 0.8503, 0.6697, 0.965], ["O", 0.0013, 0.5211, 0.6325], ["Al", 0.3564, 0.8341, 0.6985], ["O", 0.6289, 0.2914, 0.832], ["N", 0.518, 0.5435, 0.6407], ["O", 0.6454, 0.8249, 0.9662], ["O", 0.4973, 0.9793, 0.9629], ["O", 0.6766, 0.6934, 0.8778], ["O", 0.8984, 0.885, 0.8], ["Al", 0.0071, 0.656, 0.709], ["La", 0.6724, 0.9434, 0.7145], ["La", 0.8158, 0.3462, 0.9198], ["O", 0.9984, 0.5176, 0.9632], ["O", 0.065, 0.4492, 0.9019], ["La", 0.7624, 0.3641, 0.7363], ["O", 0.7681, 0.1429, 0.7506], ["O", 0.1426, 0.8179, 0.6327], ["O", 0.1863, 0.6713, 0.7032], ["O", 0.7003, 0.5841, 0.8194], ["O", 0.6578, 0.1978, 0.6874], ["O", 0.4685, 0.7708, 0.6842], ["Al", 0.3027, 0.8686, 0.7633], ["O", 0.344, 0.977, 0.6826], ["O", 0.2899, 0.4646, 0.6855], ["La", 0.7037, 0.706, 0.9284], ["O", 0.9218, 0.3012, 0.8315], ["La", 0.1739, 0.018, 0.9274], ["Al", 0.5207, 0.3446, 0.9487], ["O", 0.8316, 0.1891, 0.6353], ["La", 0.277, 0.2175, 0.7777], ["Al", 0.9587, 0.2269, 0.7416], ["La", 0.9702, 0.7222, 0.7821], ["Al", 0.9731, 0.6515, 0.6523], ["La", 0.029, 0.3841, 0.6744], ["O", 0.594, 0.8428, 0.8178], ["O", 0.4267, 0.8976, 0.7338], ["Al", 0.4038, 0.6104, 0.6612], ["O", 0.1788, 0.0913, 0.6764], ["O", 0.3262, 0.5259, 0.7456], ["Al", 0.4895, 0.8213, 0.9502], ["O", 0.2011, 0.9664, 0.7598], ["O", 0.0162, 0.7231, 0.9136], ["La", 0.5552, 0.4466, 0.8668], ["O", 0.0063, 0.0009, 0.6314], ["O", 0.1463, 0.0049, 0.8753], ["N", 0.3526, 0.185, 0.9592], ["O", 0.1526, 0.3139, 0.6335], ["La", 0.5447, 0.6371, 0.7868], ["O", 0.2755, 0.2052, 0.8279], ["O", 0.6708, 0.3385, 0.9645], ["La", 0.3025, 0.0067, 0.8398], ["Al", 0.1889, 0.5717, 0.7357], ["La", 0.4634, 0.2594, 0.6791], ["Al", 0.7829, 0.3078, 0.8518], ["La", 0.1006, 0.6414, 0.8746], ["O", 0.335, 0.3962, 0.8838], ["Al", 0.1912, 0.9372, 0.6628], ["O", 0.2977, 0.2477, 0.7235], ["O", 0.6515, 0.3166, 0.6347], ["O", 0.9097, 0.5221, 0.6819], ["La", 0.8894, 0.8108, 0.8494], ["O", 0.3091, 0.6467, 0.6343], ["O", 0.8348, 0.6714, 0.6336], ["Al", 0.9255, 0.0865, 0.9395], ["O", 0.8454, 0.1687, 0.961], ["O", 0.6703, 0.7623, 0.7444], ["N", 0.159, 0.6754, 0.7638], ["O", 0.3751, 0.8356, 0.8567], ["Al", 0.672, 0.4191, 0.8034], ["O", 0.4885, 0.7558, 0.9155], ["O", 0.3822, 0.9144, 0.7985], ["Al", 0.6989, 0.7056, 0.6514], ["O", 0.848, 0.4752, 0.8709], ["O", 0.8306, 0.449, 0.7845], ["La", 0.0681, 0.001, 0.7204]]}, "structure_after_r2scan": {"lattice_angstrom": [[9.228, 5.328, 0.0], [-9.228, 5.328, 0.0], [0.0, 0.0, 45.802]], "sites_fractional": [["Si", 0.0004, 0.5028, 0.5972], ["Si", 0.1633, 0.8311, 0.5969], ["Si", 0.9957, 0.9964, 0.5963], ["Si", 0.1645, 0.3328, 0.5976], ["Si", 0.3283, 0.6632, 0.5994], ["Si", 0.3349, 0.1687, 0.5964], ["Si", 0.5009, 0.5077, 0.6026], ["Si", 0.6685, 0.837, 0.5987], ["Si", 0.5013, 0.9998, 0.5988], ["Si", 0.6625, 0.3314, 0.5988], ["Si", 0.8311, 0.6659, 0.5964], ["Si", 0.8337, 0.1701, 0.5988], ["C", 0.1666, 0.6677, 0.5839], ["C", 0.3328, 0.9992, 0.5851], ["C", 0.1656, 0.1662, 0.5837], ["C", 0.3327, 0.499, 0.5857], ["C", 0.4978, 0.8314, 0.5857], ["C", 0.5004, 0.3387, 0.5858], ["C", 0.6658, 0.6679, 0.5848], ["C", 0.8326, 0.0037, 0.5844], ["C", 0.6666, 0.1675, 0.5844], ["C", 0.8304, 0.4983, 0.5847], ["C", 0.9977, 0.8313, 0.5834], ["C", 0.9998, 0.3352, 0.5849], ["Si", 0.1671, 0.6669, 0.5431], ["Si", 0.3334, 0.9994, 0.5434], ["Si", 0.1666, 0.1669, 0.5429], ["Si", 0.3339, 0.4997, 0.544], ["Si", 0.4995, 0.8327, 0.544], ["Si", 0.5004, 0.3354, 0.5439], ["Si", 0.6657, 0.6662, 0.5436], ["Si", 0.8327, 0.0008, 0.5433], ["Si", 0.6668, 0.1667, 0.5435], ["Si", 0.8323, 0.4992, 0.5433], ["Si", 0.9993, 0.8327, 0.5427], ["Si", 0.9998, 0.3335, 0.5434], ["C", 0.1667, 0.5, 0.5297], ["C", 0.3333, 0.8333, 0.5297], ["C", 0.1667, 1.0, 0.5297], ["C", 0.3333, 0.3333, 0.5297], ["C", 0.5, 0.6667, 0.5297], ["C", 0.5, 0.1667, 0.5297], ["C", 0.6667, 0.5, 0.5297], ["C", 0.8333, 0.8333, 0.5297], ["C", 0.6667, 1.0, 0.5297], ["C", 0.8333, 0.3333, 0.5297], ["C", 0.0, 0.6667, 0.5297], ["C", 0.0, 0.1667, 0.5297], ["Si", 0.1667, 0.5, 0.4884], ["Si", 0.3333, 0.8333, 0.4884], ["Si", 0.1667, 1.0, 0.4884], ["Si", 0.3333, 0.3333, 0.4884], ["Si", 0.5, 0.6667, 0.4884], ["Si", 0.5, 0.1667, 0.4884], ["Si", 0.6667, 0.5, 0.4884], ["Si", 0.8333, 0.8333, 0.4884], ["Si", 0.6667, 1.0, 0.4884], ["Si", 0.8333, 0.3333, 0.4884], ["Si", 0.0, 0.6667, 0.4884], ["Si", 0.0, 0.1667, 0.4884], ["C", 0.1667, 0.6667, 0.4746], ["C", 0.3333, 0.0, 0.4746], ["C", 0.1667, 0.1667, 0.4746], ["C", 0.3333, 0.5, 0.4746], ["C", 0.5, 0.8333, 0.4746], ["C", 0.5, 0.3333, 0.4746], ["C", 0.6667, 0.6667, 0.4746], ["C", 0.8333, 0.0, 0.4746], ["C", 0.6667, 0.1667, 0.4746], ["C", 0.8333, 0.5, 0.4746], ["C", 0.0, 0.8333, 0.4746], ["C", 0.0, 0.3333, 0.4746], ["Si", 0.1667, 0.6667, 0.4334], ["Si", 0.3333, 0.0, 0.4334], ["Si", 0.1667, 0.1667, 0.4334], ["Si", 0.3333, 0.5, 0.4334], ["Si", 0.5, 0.8333, 0.4334], ["Si", 0.5, 0.3333, 0.4334], ["Si", 0.6667, 0.6667, 0.4334], ["Si", 0.8333, 0.0, 0.4334], ["Si", 0.6667, 0.1667, 0.4334], ["Si", 0.8333, 0.5, 0.4334], ["Si", 0.0, 0.8333, 0.4334], ["Si", 0.0, 0.3333, 0.4334], ["C", 1.0, 0.5, 0.4198], ["C", 0.1667, 0.8333, 0.4198], ["C", 0.0, 0.0, 0.4198], ["C", 0.1667, 0.3333, 0.4198], ["C", 0.3333, 0.6667, 0.4198], ["C", 0.3333, 0.1667, 0.4198], ["C", 0.5, 0.5, 0.4198], ["C", 0.6667, 0.8333, 0.4198], ["C", 0.5, 1.0, 0.4198], ["C", 0.6667, 0.3333, 0.4198], ["C", 0.8333, 0.6667, 0.4198], ["C", 0.8333, 0.1667, 0.4198], ["Si", 1.0, 0.5, 0.3784], ["Si", 0.1667, 0.8333, 0.3784], ["Si", 0.0, 0.0, 0.3784], ["Si", 0.1667, 0.3333, 0.3784], ["Si", 0.3333, 0.6667, 0.3784], ["Si", 0.3333, 0.1667, 0.3784], ["Si", 0.5, 0.5, 0.3784], ["Si", 0.6667, 0.8333, 0.3784], ["Si", 0.5, 1.0, 0.3784], ["Si", 0.6667, 0.3333, 0.3784], ["Si", 0.8333, 0.6667, 0.3784], ["Si", 0.8333, 0.1667, 0.3784], ["C", 0.1667, 0.6667, 0.3647], ["C", 0.3333, 0.0, 0.3647], ["C", 0.1667, 0.1667, 0.3647], ["C", 0.3333, 0.5, 0.3647], ["C", 0.5, 0.8333, 0.3647], ["C", 0.5, 0.3333, 0.3647], ["C", 0.6667, 0.6667, 0.3647], ["C", 0.8333, 0.0, 0.3647], ["C", 0.6667, 0.1667, 0.3647], ["C", 0.8333, 0.5, 0.3647], ["C", 0.0, 0.8333, 0.3647], ["C", 0.0, 0.3333, 0.3647], ["H", 0.1667, 0.6667, 0.3413], ["H", 0.3333, 0.0, 0.3413], ["H", 0.1667, 0.1667, 0.3413], ["H", 0.3333, 0.5, 0.3413], ["H", 0.5, 0.8333, 0.3413], ["H", 0.5, 0.3333, 0.3413], ["H", 0.6667, 0.6667, 0.3413], ["H", 0.8333, 0.0, 0.3413], ["H", 0.6667, 0.1667, 0.3413], ["H", 0.8333, 0.5, 0.3413], ["H", 0.0, 0.8333, 0.3413], ["H", 0.0, 0.3333, 0.3413], ["Si", 0.9995, 0.4997, 1.0], ["Si", 0.1689, 0.8349, 0.0011], ["Si", 0.9991, 0.9987, 0.0003], ["Si", 0.1654, 0.331, 0.0003], ["Si", 0.3314, 0.6636, 0.0014], ["Si", 0.3366, 0.1691, 0.9976], ["Si", 0.5013, 0.4993, 0.0], ["Si", 0.6644, 0.8311, 0.0018], ["Si", 0.4994, 0.997, 0.9987], ["Si", 0.6695, 0.3327, 0.0009], ["Si", 0.8348, 0.6659, 0.0018], ["Si", 0.8351, 0.1656, 0.9978], ["C", 0.1659, 0.6658, 0.014], ["C", 0.3355, 0.0015, 0.0128], ["C", 0.1673, 0.1646, 0.0133], ["C", 0.3342, 0.4982, 0.0138], ["C", 0.4983, 0.8319, 0.0147], ["C", 0.502, 0.3337, 0.0137], ["C", 0.6675, 0.6656, 0.0139], ["C", 0.8329, 0.9998, 0.0133], ["C", 0.6679, 0.1641, 0.0123], ["C", 0.8343, 0.4991, 0.0145], ["C", 0.001, 0.8338, 0.0143], ["C", 0.9981, 0.3325, 0.0131], ["Si", 0.1663, 0.6663, 0.0551], ["Si", 0.3339, 0.0006, 0.0544], ["Si", 0.1671, 0.166, 0.0545], ["Si", 0.3337, 0.4994, 0.0549], ["Si", 0.4994, 0.8333, 0.0553], ["Si", 0.4998, 0.3331, 0.0548], ["Si", 0.6665, 0.666, 0.0552], ["Si", 0.8334, 0.0007, 0.0548], ["Si", 0.667, 0.1657, 0.0543], ["Si", 0.8335, 0.4996, 0.0553], ["Si", 0.0004, 0.8339, 0.0553], ["Si", 0.9989, 0.3329, 0.0545], ["C", 0.1667, 0.5, 0.0686], ["C", 0.3333, 0.8333, 0.0686], ["C", 0.1667, 1.0, 0.0686], ["C", 0.3333, 0.3333, 0.0686], ["C", 0.5, 0.6667, 0.0686], ["C", 0.5, 0.1667, 0.0686], ["C", 0.6667, 0.5, 0.0686], ["C", 0.8333, 0.8333, 0.0686], ["C", 0.6667, 1.0, 0.0686], ["C", 0.8333, 0.3333, 0.0686], ["C", 0.0, 0.6667, 0.0686], ["C", 0.0, 0.1667, 0.0686], ["Si", 0.1667, 0.5, 0.1099], ["Si", 0.3333, 0.8333, 0.1099], ["Si", 0.1667, 1.0, 0.1099], ["Si", 0.3333, 0.3333, 0.1099], ["Si", 0.5, 0.6667, 0.1099], ["Si", 0.5, 0.1667, 0.1099], ["Si", 0.6667, 0.5, 0.1099], ["Si", 0.8333, 0.8333, 0.1099], ["Si", 0.6667, 1.0, 0.1099], ["Si", 0.8333, 0.3333, 0.1099], ["Si", 0.0, 0.6667, 0.1099], ["Si", 0.0, 0.1667, 0.1099], ["C", 0.1667, 0.6667, 0.1237], ["C", 0.3333, 0.0, 0.1237], ["C", 0.1667, 0.1667, 0.1237], ["C", 0.3333, 0.5, 0.1237], ["C", 0.5, 0.8333, 0.1237], ["C", 0.5, 0.3333, 0.1237], ["C", 0.6667, 0.6667, 0.1237], ["C", 0.8333, 0.0, 0.1237], ["C", 0.6667, 0.1667, 0.1237], ["C", 0.8333, 0.5, 0.1237], ["C", 0.0, 0.8333, 0.1237], ["C", 0.0, 0.3333, 0.1237], ["Si", 0.1667, 0.6667, 0.1649], ["Si", 0.3333, 0.0, 0.1649], ["Si", 0.1667, 0.1667, 0.1649], ["Si", 0.3333, 0.5, 0.1649], ["Si", 0.5, 0.8333, 0.1649], ["Si", 0.5, 0.3333, 0.1649], ["Si", 0.6667, 0.6667, 0.1649], ["Si", 0.8333, 0.0, 0.1649], ["Si", 0.6667, 0.1667, 0.1649], ["Si", 0.8333, 0.5, 0.1649], ["Si", 0.0, 0.8333, 0.1649], ["Si", 0.0, 0.3333, 0.1649], ["C", 1.0, 0.5, 0.1785], ["C", 0.1667, 0.8333, 0.1785], ["C", 0.0, 0.0, 0.1785], ["C", 0.1667, 0.3333, 0.1785], ["C", 0.3333, 0.6667, 0.1785], ["C", 0.3333, 0.1667, 0.1785], ["C", 0.5, 0.5, 0.1785], ["C", 0.6667, 0.8333, 0.1785], ["C", 0.5, 1.0, 0.1785], ["C", 0.6667, 0.3333, 0.1785], ["C", 0.8333, 0.6667, 0.1785], ["C", 0.8333, 0.1667, 0.1785], ["Si", 1.0, 0.5, 0.2199], ["Si", 0.1667, 0.8333, 0.2199], ["Si", 0.0, 0.0, 0.2199], ["Si", 0.1667, 0.3333, 0.2199], ["Si", 0.3333, 0.6667, 0.2199], ["Si", 0.3333, 0.1667, 0.2199], ["Si", 0.5, 0.5, 0.2199], ["Si", 0.6667, 0.8333, 0.2199], ["Si", 0.5, 1.0, 0.2199], ["Si", 0.6667, 0.3333, 0.2199], ["Si", 0.8333, 0.6667, 0.2199], ["Si", 0.8333, 0.1667, 0.2199], ["C", 0.1667, 0.6667, 0.2337], ["C", 0.3333, 0.0, 0.2337], ["C", 0.1667, 0.1667, 0.2337], ["C", 0.3333, 0.5, 0.2337], ["C", 0.5, 0.8333, 0.2337], ["C", 0.5, 0.3333, 0.2337], ["C", 0.6667, 0.6667, 0.2337], ["C", 0.8333, 0.0, 0.2337], ["C", 0.6667, 0.1667, 0.2337], ["C", 0.8333, 0.5, 0.2337], ["C", 0.0, 0.8333, 0.2337], ["C", 0.0, 0.3333, 0.2337], ["H", 0.1667, 0.6667, 0.257], ["H", 0.3333, 0.0, 0.257], ["H", 0.1667, 0.1667, 0.257], ["H", 0.3333, 0.5, 0.257], ["H", 0.5, 0.8333, 0.257], ["H", 0.5, 0.3333, 0.257], ["H", 0.6667, 0.6667, 0.257], ["H", 0.8333, 0.0, 0.257], ["H", 0.6667, 0.1667, 0.257], ["H", 0.8333, 0.5, 0.257], ["H", 0.0, 0.8333, 0.257], ["H", 0.0, 0.3333, 0.257], ["O", 0.5476, 0.4716, 0.7112], ["La", 0.8257, 0.0386, 0.8018], ["La", 0.6355, 0.9074, 0.8777], ["La", 0.2613, 0.4635, 0.9272], ["Al", 0.1537, 0.1526, 0.644], ["Al", 0.4044, 0.7755, 0.8224], ["O", 0.9882, 0.9933, 0.9642], ["Al", 0.7075, 0.6445, 0.7187], ["O", 0.1558, 0.8282, 0.965], ["O", 0.8777, 0.9887, 0.8498], ["O", 0.3239, 0.591, 0.8127], ["Al", 0.3605, 0.4247, 0.7178], ["La", 0.1077, 0.1954, 0.8656], ["O", 0.5976, 0.3966, 0.9143], ["O", 0.0705, 0.1703, 0.9158], ["O", 0.5173, 0.0151, 0.6341], ["O", 0.557, 0.3243, 0.7734], ["N", 0.0519, 0.1906, 0.773], ["O", 0.0754, 0.7763, 0.8339], ["O", 0.1577, 0.3294, 0.9656], ["La", 0.0887, 0.4342, 0.7947], ["O", 0.5119, 0.4958, 0.9633], ["O", 0.7308, 0.1679, 0.883], ["O", 0.6867, 0.8398, 0.6337], ["O", 0.9377, 0.1062, 0.7094], ["N", 0.8607, 0.6299, 0.7341], ["O", 0.7423, 0.7507, 0.6872], ["O", 0.3368, 0.6672, 0.9655], ["O", 0.7991, 0.9375, 0.9159], ["O", 0.3216, 0.1673, 0.6325], ["Al", 0.6668, 0.1649, 0.6495], ["N", 0.0035, 0.3941, 0.73], ["O", 0.0379, 0.7861, 0.683], ["Al", 0.0054, 0.6757, 0.9503], ["O", 0.8481, 0.6675, 0.9657], ["O", 0.0013, 0.5166, 0.6327], ["Al", 0.3501, 0.8196, 0.699], ["O", 0.6307, 0.2572, 0.833], ["N", 0.5158, 0.5377, 0.6406], ["O", 0.6457, 0.8194, 0.9663], ["O", 0.4975, 0.9754, 0.9631], ["O", 0.6597, 0.6674, 0.8778], ["O", 0.8314, 0.8204, 0.7969], ["Al", 0.9969, 0.6402, 0.7089], ["La", 0.668, 0.9296, 0.713], ["La", 0.8189, 0.3426, 0.9208], ["O", 0.9949, 0.5155, 0.9637], ["O", 0.0651, 0.4578, 0.9049], ["La", 0.7458, 0.3419, 0.7394], ["O", 0.7649, 0.1243, 0.7518], ["O", 0.1403, 0.8139, 0.6331], ["O", 0.1786, 0.6584, 0.7044], ["O", 0.659, 0.5313, 0.8191], ["O", 0.6557, 0.19, 0.6872], ["O", 0.4619, 0.7564, 0.6845], ["Al", 0.3051, 0.8551, 0.7641], ["O", 0.3394, 0.9642, 0.6837], ["O", 0.2845, 0.4531, 0.6856], ["La", 0.701, 0.6934, 0.9281], ["O", 0.9301, 0.28, 0.8326], ["La", 0.1798, 0.0201, 0.9291], ["Al", 0.5203, 0.3395, 0.9491], ["O", 0.8302, 0.1846, 0.6354], ["La", 0.2929, 0.209, 0.777], ["Al", 0.9539, 0.2104, 0.7416], ["La", 0.9745, 0.7051, 0.7814], ["Al", 0.9698, 0.6441, 0.6524], ["La", 0.02, 0.3715, 0.6748], ["O", 0.5918, 0.8312, 0.8211], ["O", 0.4245, 0.8828, 0.7342], ["Al", 0.398, 0.5987, 0.6609], ["O", 0.1787, 0.083, 0.6764], ["O", 0.3198, 0.5085, 0.7464], ["Al", 0.4917, 0.818, 0.9505], ["O", 0.2035, 0.9551, 0.7619], ["O", 0.9979, 0.7115, 0.9137], ["La", 0.5279, 0.4131, 0.8663], ["O", 0.0058, 0.9977, 0.6316], ["O", 0.2022, 0.0331, 0.8791], ["N", 0.3535, 0.1824, 0.9605], ["O", 0.1498, 0.3083, 0.634], ["La", 0.5648, 0.6461, 0.788], ["O", 0.2953, 0.2122, 0.8275], ["O", 0.6718, 0.3374, 0.965], ["La", 0.3105, 0.002, 0.8393], ["Al", 0.1843, 0.5575, 0.7362], ["La", 0.4661, 0.255, 0.6783], ["Al", 0.7906, 0.2909, 0.8527], ["La", 0.0967, 0.6408, 0.8753], ["O", 0.323, 0.3905, 0.8835], ["Al", 0.1875, 0.9265, 0.6641], ["O", 0.2968, 0.2372, 0.7236], ["O", 0.6504, 0.3127, 0.6348], ["O", 0.9038, 0.5113, 0.6814], ["La", 0.8534, 0.765, 0.8461], ["O", 0.3079, 0.6426, 0.6344], ["O", 0.8331, 0.6661, 0.6336], ["Al", 0.9199, 0.0761, 0.9395], ["O", 0.8436, 0.1629, 0.9611], ["O", 0.6609, 0.7489, 0.7425], ["N", 0.1606, 0.6617, 0.7653], ["O", 0.3672, 0.8205, 0.8574], ["Al", 0.6714, 0.3825, 0.8042], ["O", 0.4889, 0.7513, 0.9158], ["O", 0.3851, 0.8977, 0.799], ["Al", 0.6961, 0.699, 0.6511], ["O", 0.8513, 0.4631, 0.8691], ["O", 0.8461, 0.4415, 0.7886], ["La", 0.0713, 0.9997, 0.7212]]}, "definitions": "The barrier for holes is the channel's valence edge less the insulator's, and that for electrons is the insulator's conduction edge less the channel's. By our own rule, the glass's valence edge passes over one filled level for every 20 anions, which in oxides usually puts it 0.2 to 0.7 eV under the highest, and with nitrogen can put it further. Its conduction edge passes over up to as many empty levels that are spread over fewer than ten atoms.", "run_times": ["r²SCAN and HSE06 on the channel's crystal (8 atoms): 8 s on 16 vCPUs (Intel Xeon).", "melt, quench and vibrations of the glass with PET-MAD, 6 runs (107 atoms): 2,384 to 3,358 s each on 4 vCPUs (AMD EPYC).", "r²SCAN relaxation of the glass in the DFT code, 6 runs (107 atoms): 308 to 1,019 s each on 16 vCPUs (AMD EPYC, Intel Xeon).", "levels of the glass in the DFT code, once with HSE06 and twice with dielectric-dependent PBE0, 6 runs (107 atoms): 234 to 487 s each on 16 vCPUs (AMD EPYC, Intel Xeon).", "melt and quench of the insulator on the channel with PET-MAD, 10 runs (277 atoms): 1,356 to 2,266 s each on 16 vCPUs (AMD EPYC).", "r²SCAN relaxation of the stack in the DFT code, 10 runs (373 atoms): 287 to 717 s each on 16 vCPUs (AMD EPYC, Intel Xeon)."]}